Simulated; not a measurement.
{"material": "Fd-3m TiW(100) [bcc (100)] on P-3m1 PtSe₂(0001)", "family": "joints between two conductors", "design": {"substrate": "PtSe2", "film": "TiW", "fit": 1}, "method": "One abrupt interface between two stoichiometric slabs in vacuum, at 0 K, with the film strained to the substrate. Indices are on the axes of each space group's standard setting. Each crystal was relaxed beforehand in r²SCAN+rVV10 in VASP. The learned potential PET-MAD ranked its faces and endings, and with D3 chose the arrangement, and but for magnetic metals and some other magnets set the film's thinning and inner displacements and each slab's far face, which DFT holds as they are. r²SCAN+rVV10 in our DFT code (PAW, 480 eV, dipole correction) relaxed up to 6 Å on each side of the interface, and the same atoms of each slab alone, for up to three pairs of endings. The values are those of the pair with the highest work of separation less the cost of its two cuts, which is the potential's less what the bare slabs gain in DFT.", "check_against_measurements": {"summary": "The works were compared with published values for 30 pairs. The 6 pairs of solid elements, whose values rest on estimated surface energies, were 0.27 J/m² off (root mean square), but the 24 of a metal on a carbide, nitride or boride, mostly measured as liquid drops and then raised by 28% (the median by which the solid metals' calculated surface energies exceed their liquids' measured surface tensions), were 1.3 J/m² too high on average, and their differences hardly beat predicting none (1.15 against 1.26 J/m²). The work functions of 41 faces, nearly all of elements, were 0.31 eV off, and 0.11 eV too low on average. Works between other compounds, and the distance, are unchecked. About a fifth of the library was added after this comparison: most of its magnets, ordered alloys and semimetals, every crystal of over 24 atoms, and those with Pr, Nd or a noble gas.", "properties": {"work of separation": {"bar": "missed, with an error in a change of 1.18 J/m², against a bar of 0.45 and 1.44 for predicting no change", "least_change_taken_as_resolved": "1.45 J/m²"}, "contact potential": {"bar": "missed, with an error in a change of 0.41 eV, against a bar of 0.30 and 0.82 for predicting no change", "least_change_taken_as_resolved": "0.45 eV"}}}, "warnings": ["TiW is a small ordered cell, which stands for a crystal whose mixed atoms are usually disordered.", "Nothing tests how far the two crystals would react in time, or whether this interface could be grown. Other faces, endings or oxygen contents can give very different values."], "caution": "Some of these results are doubtful; see the notes after them.", "substrate": {"formula": "PtSe2", "space_group": "P-3m1", "lattice_lengths_A": [3.73, 3.73, 5.346], "face": "(0001)", "cells_in_the_ending": 1, "outer_planes_before_relaxing": "Se, Pt at 1.3 Å, Se at 2.6 Å", "on_the_relaxed_bare_face": "each element's outermost atom lies at a depth of 0.0 Å for Se and 1.3 Å for Pt", "bare_work_function_eV": 4.95}, "film": {"formula": "TiW", "space_group": "Fd-3m", "lattice_lengths_A": [6.341, 6.341, 6.341], "face": "(100)", "cells_in_the_ending": 1, "outer_planes_before_relaxing": "TiW, TiW at 1.6 Å", "on_the_relaxed_bare_face": "each element's outermost atom lies at a depth of 0.0 Å for Ti and 0.2 Å for W", "note": "The lattice lengths are the unstrained crystal's, and the bare levels the strained film's.", "bare_work_function_eV": 3.84}, "fit": "3 cells of TiW(100) on 5 of PtSe₂(0001), with [001] along [1-100], in 60.3 Å² and 93 atoms; the film is strained by +1.9% and −2.0% in the plane and +0.2% along its normal", "values": {"work_of_separation_J_per_m2": 2.69, "shortest_distance_across_A": 2.44, "contact_potential_eV": -1.11}, "standard_errors": {"contact_potential_eV": 0.17}, "definitions": {"work_of_separation_J_per_m2": "The energy to part the interface into two relaxed slabs, with the film still strained.", "shortest_distance_across_A": "The shortest distance between an atom of the substrate and one of the film.", "contact_potential_eV": "The film's work function less the substrate's, on the bare faces that join.", "standard_errors": "Rough allowances for tied endings, a field in a slab, charge in r²SCAN's bands or a semimetal's gap on the k-mesh. They aren't statistical, and leave out the method's own error."}, "search": ["the learned potential PET-MAD, with D3's dispersion, relaxed 32 placings, and has a work of separation of 3.07 J/m² for this one", "PtSe₂ ends, before relaxing and in one cell of its face, in Se, Pt at 1.3 Å, Se at 2.6 Å", "TiW ends, before relaxing and in one cell of its face, in TiW, TiW at 1.6 Å", "TiW's indices are on its ordered cell's axes, and its (100) is the (100) face of its parent bcc"], "other_endings": [], "bonding": "shortest distance across 2.44 Å (Ti–Se, the film's atom first); contacts within 1.17 times their covalent radii and 0.7 Å of both atoms' shortest: Ti–Se 16.6 per nm² at 2.44–2.87 Å, W–Se 14.9 per nm² at 2.51–2.80 Å, W–Pt 1.7 per nm² at 3.07 Å, Ti–Pt 3.3 per nm² at 3.09–3.13 Å", "structure": {"cell_A": [[0.0, 6.461, 0.0], [-9.326, -3.231, 0.0], [0.0, 0.0, 40.32]], "symbols": "Se Pt Se Se Pt Se Se Pt Se Se Pt Se Se Pt Se Se Pt Se Se Pt Se Se Pt Se Se Pt Se Se Pt Se Se Pt Se Se Pt Se Se Pt Se Se Pt Se Se Pt Se Ti W Ti W Ti W Ti W Ti W Ti W Ti W Ti W Ti W Ti W Ti W Ti W Ti W Ti W Ti W Ti W Ti W Ti W Ti W Ti W Ti W Ti W Ti W Ti W", "substrate_atoms": 45, "positions_from_the_learned_potential_A": [[-5.59, 1.08, 6.97], [-7.46, -0.0, 8.28], [-7.46, 2.15, 9.56], [-5.6, 1.08, 12.26], [-7.46, 0.0, 13.57], [-7.46, 2.15, 14.87], [-5.29, 1.02, 17.26], [-7.14, 0.61, 19.22], [-6.56, 2.66, 21.01], [-1.86, 1.08, 6.97], [-3.72, -0.0, 8.28], [-3.73, 2.15, 9.56], [-1.87, 1.08, 12.26], [-3.73, 0.0, 13.57], [-3.73, 2.15, 14.87], [-1.71, 1.47, 17.69], [-3.52, -0.03, 18.5], [-3.41, 2.58, 21.06], [-3.72, 4.31, 6.97], [-5.59, 3.23, 8.28], [-5.59, -1.08, 9.56], [-3.73, 4.31, 12.26], [-5.6, 3.23, 13.57], [-5.6, -1.08, 14.87], [-4.11, 4.24, 17.39], [-5.96, 3.05, 18.26], [-5.23, -0.46, 20.34], [-7.46, -2.15, 6.97], [-9.32, 3.23, 8.28], [-9.32, -1.08, 9.56], [-7.46, -2.15, 12.26], [0.0, 0.0, 13.57], [-9.33, -1.08, 14.87], [-7.63, -1.61, 18.24], [-0.05, 0.55, 19.61], [-0.21, 2.6, 21.06], [-9.32, 1.08, 6.97], [-1.86, 3.23, 8.28], [-1.86, 5.38, 9.56], [0.0, 4.31, 12.26], [-1.87, 3.23, 13.57], [-1.87, 5.38, 14.87], [-9.0, 1.73, 18.11], [-1.89, 3.82, 18.09], [-1.95, 5.63, 20.3], [-0.3, 5.8, 33.35], [-6.51, 2.58, 33.1], [-8.07, -2.27, 31.76], [-8.07, 0.96, 31.75], [-6.52, 2.58, 30.17], [-0.3, 5.81, 30.14], [-8.07, 0.96, 28.56], [-8.07, -2.27, 28.56], [-0.3, 5.8, 26.99], [-6.52, 2.58, 26.99], [-8.07, -2.27, 25.37], [-8.07, 0.95, 25.4], [-6.52, 2.58, 23.84], [-0.27, 5.8, 23.8], [-8.01, 0.95, 22.09], [-8.1, -2.32, 22.31], [-6.52, -0.66, 33.35], [-3.4, -0.65, 33.1], [-4.96, 0.96, 31.76], [-4.96, 4.19, 31.75], [-3.41, -0.65, 30.17], [-6.52, -0.65, 30.14], [-4.96, 4.19, 28.56], [-4.96, 0.96, 28.56], [-6.52, -0.65, 26.99], [-3.41, -0.65, 26.99], [-4.96, 0.98, 25.39], [-4.97, 4.19, 25.41], [-3.4, -0.65, 23.85], [-6.53, -0.66, 23.81], [-4.97, 4.3, 22.16], [-4.99, 0.99, 22.39], [-3.41, 2.57, 33.35], [-0.3, 2.58, 33.1], [-1.85, 4.19, 31.76], [-1.85, 0.96, 31.75], [-0.3, 2.58, 30.17], [-3.41, 2.58, 30.14], [-1.85, 0.96, 28.56], [-1.85, 4.19, 28.56], [-3.41, 2.58, 26.99], [-0.3, 2.57, 26.99], [-1.85, 4.18, 25.38], [-1.85, 0.96, 25.41], [-0.29, 2.56, 23.82], [-3.4, 2.59, 23.85], [-1.82, 0.84, 22.12], [-1.81, 4.18, 22.36]], "relaxed_positions_A": [[-5.59, 1.08, 6.97], [-7.46, -0.0, 8.28], [-7.46, 2.15, 9.56], [-5.6, 1.08, 12.26], [-7.46, 0.0, 13.57], [-7.46, 2.15, 14.87], [-5.28, 1.02, 17.31], [-7.1, 0.63, 19.23], [-6.55, 2.68, 21.08], [-1.86, 1.08, 6.97], [-3.72, -0.0, 8.28], [-3.73, 2.15, 9.56], [-1.87, 1.08, 12.26], [-3.73, 0.0, 13.57], [-3.73, 2.15, 14.87], [-1.7, 1.57, 17.86], [-3.45, -0.09, 18.46], [-3.38, 2.56, 21.18], [-3.72, 4.31, 6.97], [-5.59, 3.23, 8.28], [-5.59, -1.08, 9.56], [-3.73, 4.31, 12.26], [-5.6, 3.23, 13.57], [-5.6, -1.08, 14.87], [-4.11, 4.25, 17.42], [-5.98, 3.08, 18.25], [-5.21, -0.4, 20.42], [-7.46, -2.15, 6.97], [-9.32, 3.23, 8.28], [-9.32, -1.08, 9.56], [-7.46, -2.15, 12.26], [0.0, 0.0, 13.57], [-9.33, -1.08, 14.87], [-7.62, -1.6, 18.32], [0.01, 0.52, 19.67], [-0.16, 2.57, 21.17], [-9.32, 1.08, 6.97], [-1.86, 3.23, 8.28], [-1.86, 5.38, 9.56], [0.0, 4.31, 12.26], [-1.87, 3.23, 13.57], [-1.87, 5.38, 14.87], [-8.98, 1.74, 18.17], [-1.91, 3.93, 18.25], [-1.91, 5.61, 20.35], [-0.27, 5.79, 33.48], [-6.48, 2.57, 33.23], [-8.04, -2.28, 31.9], [-8.04, 0.95, 31.88], [-6.48, 2.56, 30.3], [-0.27, 5.79, 30.27], [-8.04, 0.95, 28.7], [-8.04, -2.28, 28.7], [-0.27, 5.79, 27.11], [-6.48, 2.56, 27.12], [-8.04, -2.29, 25.49], [-8.03, 0.94, 25.5], [-6.48, 2.57, 23.95], [-0.25, 5.78, 23.94], [-7.96, 0.94, 22.19], [-8.08, -2.35, 22.46], [-6.49, -0.67, 33.48], [-3.37, -0.66, 33.23], [-4.93, 0.95, 31.9], [-4.93, 4.18, 31.88], [-3.38, -0.67, 30.3], [-6.48, -0.67, 30.27], [-4.93, 4.18, 28.7], [-4.93, 0.95, 28.7], [-6.48, -0.66, 27.11], [-3.37, -0.67, 27.13], [-4.92, 0.96, 25.52], [-4.93, 4.18, 25.52], [-3.37, -0.66, 23.98], [-6.5, -0.67, 23.96], [-4.94, 4.31, 22.25], [-4.93, 0.97, 22.54], [-3.38, 2.56, 33.48], [-0.26, 2.57, 33.23], [-1.82, 4.18, 31.9], [-1.82, 0.95, 31.88], [-0.27, 2.56, 30.3], [-3.37, 2.56, 30.27], [-1.82, 0.95, 28.7], [-1.82, 4.18, 28.7], [-3.38, 2.57, 27.12], [-0.26, 2.56, 27.12], [-1.82, 4.17, 25.5], [-1.82, 0.96, 25.52], [-0.26, 2.55, 23.94], [-3.36, 2.58, 23.98], [-1.79, 0.81, 22.21], [-1.79, 4.18, 22.48]], "largest_force_eV_per_A": 0.043}, "notes_on_the_results": {"warnings": ["PtSe₂ has few states at its Fermi level, which its faces, strain or doping can therefore move, and it's calculated without spin–orbit coupling. On this k-mesh its slab shows a gap of 0.34 eV, within which that level is unsure, and the standard errors allow half of it.", "The joined cell has rearranged, moving an atom of Se in PtSe₂ by 1.4 Å, and another search could end elsewhere.", "The crystals have begun to react or mix, and the values include that. These atoms have lost at least half of their shortest bonds to their own crystal, and are bonded to the other: 2 Se of PtSe₂ (from Pt to Ti).", "The calculated cell of PtSe₂ differs in shape from its measured one by over 5%, so the fit and the strains may not be the real crystal's."]}, "run_times": ["structure search with the learned potential PET-MAD and D3 (93 atoms): 168 s on 16 vCPUs (AMD EPYC).", "r²SCAN+rVV10 relaxation of a slab in our DFT code, 3 runs (45 to 93 atoms): 32 to 485 s each on 16 vCPUs (AMD EPYC).", "r²SCAN+rVV10 single point of a slab in our DFT code (93 atoms): 561 s on 60 vCPUs (Intel Xeon).", "r²SCAN+rVV10 single point of a slab in our DFT code, 2 runs (45 to 48 atoms): 102 to 173 s each on 16 vCPUs (AMD EPYC)."]}